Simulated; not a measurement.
{"film": "amorphous In–Zn oxide (In:Zn = 1:5)", "defect": "none", "method": "Plane-wave PAW DFT in VASP 6.6.1, with the potentials In_d, Ga_d_GW, Zn, O and H, at 450 eV, in a periodic amorphous cell of about 72 metal atoms, made self-consistent at the one k-point (¼, ¼, ¼). Each run begins with a rough one in PBEsol, which in a charged cell gives a BRMIX warning, as it starts from neutral atoms. Every run is a single point at a structure that r²SCAN relaxed in our DFT code, in a cell that a learned potential had quenched. r²SCAN and LAK are meta-GGAs, and HSE06 is a screened hybrid. A quadrupole coupling, as NMR sees it, is C_Q = eQV_zz/h, where V_zz is the largest principal value in size of the electric field gradient at the nucleus, with the atoms at rest and no spin. η is that tensor's asymmetry, from 0 to 1, and near 1 the sign of C_Q means little. Q is 2.85783 for ²H, −25.58 for ¹⁷O, 772 for ¹¹⁵In, 107 for ⁷¹Ga and 122 for ⁶⁷Zn, in mb (Pyykkö, Mol. Phys. 116, 1328, 2018), the last good to 8%. The cores are frozen, so their polarisation is left out. Semicore r²SCAN frees the s and p shells under the metals' d shells, with their _sv_GW potentials at 520 eV. In, Ga and Zn count as bonded to O within 2.65, 2.35 and 2.5 Å, and to H within 2.45, 2.2 and 2.25, and H to O within 1.3.", "film's_making": "The film is modelled by 6 cubic, periodic and stoichiometric cells of 150 atoms, with no surface and no hydrogen of their own. A learned potential cooled each from a melt, at 30 K/ps from 1,900 to 700 K, at no pressure. Most compositions were cooled more slowly, but those like this one then tend to crystallise. 2 more of this film's cells were dropped for beginning to crystallise. r²SCAN relaxed the cells to zero pressure, though a cube keeps a shear stress of about 1 GPa, and aged them: it put a vacancy (neutral, and +2) or a proton at each O, or a hydride beside each metal atom, relaxed, undid that and relaxed again, and kept any form that was over 0.04 eV lower with no O–O or metal–metal bond. A wider search can still find lower ones. A sputtered or ALD film isn't made so, and its structure may differ.", "known_errors": "Against PySCF's r²SCAN with all electrons in 11 small molecules, the gradients at In, Ga and Zn were on average 10 to 12% too small with the usual potentials, and 2 to 4% with semicore ones, which free the next s and p shells. With either they were about 4% too small at O, and 3% too large at H. In four cells of amorphous InGaZnO₄, semicore potentials raised In's by 10%, Ga's by 9% and Zn's by 4%. No value here is corrected for that. In five defects' cells with the usual potentials, a cutoff of 600 eV or four k-points moved an element's in r²SCAN by under 1% on average. No larger cell was tried, and no second code has repeated a film.", "lab_check": "Against seven measured couplings of Zn, Ga and O in crystalline oxides and hydroxides, r²SCAN's median miss was 20%, which misses our bar of 15%, LAK's 20% and HSE06's 18%. r²SCAN's were 20 to 26% too small at three Ga, 43% at the one Zn, and up to 17% too large at three O. With semicore potentials, which we tried afterwards, its median miss was 18%. We found none at In or H, or in a film.", "series": "Quadrupole couplings: perfect cells of amorphous In–Zn oxide (In:Zn = 1:5)", "cell": {"name": "cell 6", "atoms": "In12 Zn60 O78", "side_Å": 12.22, "film's_density_g/cm³": 5.92}, "¹¹⁵In": {"columns": "the atom (and its neighbours), its shortest and longest bonds in Å, C_Q in MHz in r²SCAN, LAK, HSE06 and semicore r²SCAN, and η in r²SCAN", "rows": ["0 (6 O) 2.11 2.31 188 188 199 201 0.53", "1 (5 O) 2.06 2.21 173 172 183 192 0.93", "2 (6 O) 2.09 2.44 156 155 163 158 0.84", "3 (5 O) 2.09 2.41 185 182 196 208 0.64", "4 (5 O) 2.07 2.26 -156 -154 -163 -169 0.82", "5 (4 O) 2.03 2.10 251 248 265 265 0.68", "6 (6 O) 2.11 2.44 334 333 350 356 0.36", "7 (6 O) 2.13 2.33 -165 -164 -173 -165 0.17", "8 (6 O) 2.10 2.32 177 177 186 189 0.45", "9 (6 O) 2.15 2.30 138 137 147 159 0.64", "10 (5 O) 2.08 2.18 129 128 137 140 0.77", "11 (5 O) 2.02 2.26 -284 -284 -302 -307 0.36"], "mean_size_of_C_Q_MHz": {"all": {"r²SCAN": 195, "LAK": 193, "HSE06": 205, "semicore r²SCAN": 209}, "the 5 with 5 O": {"r²SCAN": 185, "LAK": 184, "HSE06": 196, "semicore r²SCAN": 203}, "the 6 with 6 O": {"r²SCAN": 193, "LAK": 192, "HSE06": 203, "semicore r²SCAN": 205}}}, "⁶⁷Zn": {"columns": "the atom (and its neighbours), its shortest and longest bonds in Å, C_Q in MHz in r²SCAN, LAK, HSE06 and semicore r²SCAN, and η in r²SCAN", "rows": ["12 (4 O) 1.93 2.08 30.8 31.5 31.3 32.3 0.70", "13 (4 O) 1.94 2.03 12.4 12.7 12.7 13.1 0.70", "14 (5 O) 1.95 2.33 -15.7 -16.1 -16.4 -15.8 0.46", "15 (4 O) 1.95 1.98 8.1 8.3 8.3 8.5 0.41", "16 (5 O) 1.96 2.23 -19.8 -20.2 -20.5 21.3 0.94", "17 (3 O) 1.89 1.93 50.9 51.9 51.5 52.8 0.17", "18 (4 O) 1.92 2.07 25.5 26.1 25.9 27.1 0.70", "19 (4 O) 1.90 2.10 -24.3 -24.6 -25.3 -25.6 0.89", "20 (3 O) 1.84 1.97 51.4 52.3 52.4 53.5 0.56", "21 (4 O) 1.94 2.04 12.4 12.5 12.8 13.1 0.82", "22 (4 O) 1.98 2.04 15.2 15.5 15.5 15.8 0.82", "23 (4 O) 1.92 1.98 -8.2 -8.4 -8.5 -8.9 0.63", "24 (4 O) 1.93 2.10 -23.5 -23.8 -24.6 -25.0 0.76", "25 (4 O) 1.95 2.10 16.5 16.9 16.9 16.5 0.92", "26 (4 O) 1.94 2.01 -12.3 -12.5 -12.8 13.0 0.97", "27 (4 O) 1.96 2.04 30.5 31.1 30.9 32.3 0.41", "28 (4 O) 1.96 2.02 -12.5 -12.7 -13.0 -13.3 0.53", "29 (4 O) 1.92 2.07 16.4 16.7 16.6 17.5 0.46", "30 (4 O) 1.96 2.19 -14.6 -14.9 -15.1 -16.0 0.75", "31 (5 O) 1.95 2.49 16.5 17.0 17.1 -16.2 0.92", "32 (4 O) 1.90 1.97 20.9 21.2 21.3 21.1 0.22", "33 (4 O) 1.97 2.06 20.7 21.2 21.2 21.2 0.66", "34 (4 O) 1.90 2.02 19.7 20.2 20.2 20.6 0.59", "35 (4 O) 1.93 2.04 -20.4 -20.8 -21.3 -21.6 0.22", "36 (3 O) 1.86 1.94 50.7 51.4 51.6 52.9 0.55", "37 (4 O) 1.91 2.10 23.9 24.3 24.3 24.2 0.21", "38 (4 O) 1.94 2.01 18.9 19.2 19.2 20.2 0.95", "39 (4 O) 1.93 2.09 -16.9 -17.2 -17.6 -17.0 0.48", "40 (4 O) 1.99 2.09 -19.6 -20.0 -20.4 -21.1 0.47", "41 (4 O) 1.96 2.01 14.2 14.5 14.4 14.7 0.52", "42 (4 O) 1.96 2.06 19.9 20.2 20.2 21.0 0.82", "43 (4 O) 1.88 2.12 -27.1 -27.4 -28.1 -27.3 0.69", "44 (4 O) 1.93 2.04 21.2 21.7 21.5 22.5 0.62", "45 (4 O) 1.92 2.00 -7.8 -7.9 -8.0 -9.0 0.62", "46 (4 O) 1.92 2.00 -12.7 -13.0 -13.4 -13.1 0.77", "47 (4 O) 1.95 2.03 13.7 14.0 13.9 14.3 0.66", "48 (4 O) 1.95 2.11 35.9 36.6 36.0 38.2 0.26", "49 (3 O) 1.86 1.88 55.4 56.5 56.3 56.9 0.17", "50 (4 O) 1.98 2.07 19.8 20.3 20.2 21.3 0.36", "51 (4 O) 1.93 2.07 -20.8 -21.1 -21.8 -22.4 0.94", "52 (4 O) 1.96 2.16 -23.8 -24.3 -24.6 -25.1 0.86", "53 (4 O) 1.99 2.09 -15.8 -16.2 -16.4 -16.9 0.93", "54 (4 O) 1.93 2.03 12.2 12.4 12.6 11.6 0.39", "55 (3 O) 1.89 1.97 44.6 45.6 45.2 46.8 0.52", "56 (4 O) 1.96 2.04 14.7 15.0 15.1 15.8 0.90", "57 (4 O) 1.95 2.05 15.5 15.8 15.7 15.9 0.74", "58 (4 O) 1.97 2.00 8.3 8.5 8.5 9.2 0.52", "59 (4 O) 1.90 2.04 19.5 19.9 19.9 19.3 0.70", "60 (4 O) 1.92 2.00 -14.9 -15.3 -15.8 -16.3 0.51", "61 (4 O) 1.94 1.98 9.1 9.3 9.3 9.5 0.77", "62 (4 O) 1.91 2.09 36.1 36.7 36.5 37.8 0.20", "63 (4 O) 2.00 2.15 14.8 15.1 15.3 16.1 0.69", "64 (5 O) 1.95 2.21 9.0 9.2 9.3 -9.2 0.97", "65 (4 O) 1.99 2.04 -12.8 -13.2 -13.3 -14.1 0.65", "66 (4 O) 1.94 2.03 13.9 14.1 14.1 14.9 0.45", "67 (5 O) 2.04 2.35 5.5 5.7 5.7 5.6 0.34", "68 (4 O) 1.95 2.06 21.9 22.4 22.2 23.2 0.26", "69 (4 O) 1.88 2.11 -23.2 -23.5 -24.4 -25.0 0.71", "70 (4 O) 1.90 2.12 -25.0 -25.3 -26.2 -26.1 0.59", "71 (4 O) 1.94 2.03 26.1 26.7 26.5 27.7 0.62"], "mean_size_of_C_Q_MHz": {"all": {"r²SCAN": 20.7, "LAK": 21.1, "HSE06": 21.3, "semicore r²SCAN": 21.7}, "the 5 with 3 O": {"r²SCAN": 50.6, "LAK": 51.5, "HSE06": 51.4, "semicore r²SCAN": 52.6}, "the 50 with 4 O": {"r²SCAN": 18.5, "LAK": 18.9, "HSE06": 19.0, "semicore r²SCAN": 19.5}, "the 5 with 5 O": {"r²SCAN": 13.3, "LAK": 13.6, "HSE06": 13.8, "semicore r²SCAN": 13.6}}}, "¹⁷O": {"columns": "the atom (and its neighbours), its shortest and longest bonds in Å, C_Q in MHz in r²SCAN, LAK, HSE06 and semicore r²SCAN, and η in r²SCAN", "rows": ["72 (In2Zn) 1.94 2.25 -2.56 -2.38 -2.71 -2.54 0.89", "73 (Zn4) 1.93 1.99 3.54 3.32 3.70 3.53 0.54", "74 (InZn3) 1.95 2.11 -2.71 -2.51 -2.87 -2.71 0.29", "75 (Zn4) 1.94 2.00 1.49 1.42 1.54 1.47 0.80", "76 (InZn2) 1.90 2.15 4.45 4.16 4.63 4.43 0.88", "77 (InZn3) 1.97 2.13 2.08 1.93 2.22 2.08 0.63", "78 (In2Zn) 1.92 2.14 3.42 3.20 3.58 3.42 0.94", "79 (InZn3) 1.96 2.12 1.02 -1.04 1.05 1.03 0.95", "80 (Zn4) 1.99 2.06 -3.26 -3.13 -3.34 -3.23 0.55", "81 (InZn3) 1.88 2.15 2.26 2.10 2.40 2.25 0.87", "82 (InZn3) 1.98 2.44 2.38 -2.32 -2.39 2.37 0.98", "83 (Zn4) 1.92 2.11 2.39 2.37 2.42 2.38 0.95", "84 (In2Zn2) 2.00 2.19 -2.54 -2.35 -2.78 -2.53 0.43", "85 (InZn3) 1.93 2.32 2.00 1.98 2.05 1.99 0.36", "86 (In2Zn2) 1.95 2.21 -2.22 -2.12 -2.32 -2.21 0.97", "87 (Zn4) 1.92 2.12 -2.07 2.05 -2.11 -2.06 0.97", "88 (Zn4) 1.91 2.03 2.19 2.08 2.25 2.18 0.65", "89 (Zn4) 1.95 2.01 1.39 1.33 1.44 1.37 0.60", "90 (Zn4) 1.95 2.07 -4.28 -4.17 -4.39 -4.25 0.29", "91 (Zn4) 1.93 2.05 2.48 2.35 2.54 2.46 0.16", "92 (Zn4) 1.96 2.19 -2.09 -2.11 -2.10 -2.07 0.51", "93 (InZn3) 1.94 2.33 -2.41 -2.27 -2.56 -2.40 0.69", "94 (Zn4) 1.90 2.01 0.96 0.91 0.98 0.96 0.60", "95 (InZn3) 1.97 2.09 -2.21 -2.13 -2.36 -2.21 0.01", "96 (In2Zn2) 1.93 2.30 -2.49 -2.40 -2.60 -2.47 0.85", "97 (Zn4) 1.92 2.11 2.33 2.19 2.44 2.32 0.93", "98 (In2Zn2) 1.97 2.33 1.70 1.58 1.78 1.69 0.70", "99 (InZn3) 1.89 2.23 5.01 4.76 5.18 5.00 0.28", "100 (Zn4) 1.86 1.97 -1.98 -1.93 -2.02 -1.97 0.49", "101 (InZn3) 1.99 2.12 -3.05 -2.95 -3.18 -3.02 0.77", "102 (Zn4) 1.92 1.98 -2.17 -2.12 -2.20 -2.15 0.95", "103 (InZn3) 2.00 2.26 4.11 3.89 4.27 4.09 0.30", "104 (InZn3) 1.93 2.23 -1.83 -1.77 -1.88 -1.82 0.41", "105 (InZn3) 1.98 2.28 2.76 2.63 2.85 2.74 0.97", "106 (InZn3) 1.93 2.10 2.52 2.36 2.66 2.51 0.47", "107 (InZn3) 1.97 2.13 2.27 2.08 2.41 2.26 0.44", "108 (InZn3) 1.89 2.19 2.34 2.21 2.40 2.32 0.53", "109 (In2Zn2) 1.98 2.16 4.50 4.28 4.68 4.47 0.60", "110 (InZn3) 2.00 2.08 -2.44 -2.25 -2.63 -2.44 0.10", "111 (Zn4) 1.97 2.04 2.72 2.64 2.80 2.71 0.74", "112 (In2Zn2) 1.95 2.25 -2.18 -2.02 -2.30 -2.17 0.98", "113 (In2Zn3) 2.10 2.41 1.48 1.45 1.51 1.46 0.59", "114 (Zn4) 1.93 2.10 -2.52 -2.41 -2.62 -2.51 0.75", "115 (In2Zn2) 1.96 2.35 -2.45 -2.30 -2.63 -2.44 0.70", "116 (Zn4) 1.92 2.06 -2.23 -2.08 -2.32 -2.21 0.99", "117 (In2Zn2) 1.98 2.40 2.83 2.66 2.92 2.81 0.53", "118 (Zn4) 1.88 2.02 -2.20 -2.08 -2.26 -2.19 0.96", "119 (InZn3) 1.91 2.16 -0.74 -0.69 -0.76 -0.73 0.59", "120 (Zn4) 1.96 2.09 2.33 2.35 2.35 2.32 0.53", "121 (InZn2) 1.91 2.02 4.55 4.13 4.80 4.53 0.12", "122 (InZn3) 1.96 2.35 -1.59 -1.49 -1.68 -1.58 0.67", "123 (InZn3) 1.98 2.13 3.23 3.06 3.38 3.21 0.20", "124 (InZn3) 1.95 2.29 -2.93 -2.81 -2.99 -2.90 0.23", "125 (In2Zn) 1.86 2.17 4.84 4.60 5.02 4.85 0.40", "126 (Zn4) 1.93 2.03 3.19 3.12 3.26 3.15 0.54", "127 (Zn4) 1.96 2.12 3.69 3.55 3.79 3.66 0.30", "128 (InZn3) 1.97 2.10 2.58 2.47 2.68 2.57 0.58", "129 (InZn2) 1.94 2.06 2.59 2.36 2.80 2.59 0.22", "130 (Zn4) 1.87 2.19 3.12 3.02 3.19 3.11 0.49", "131 (Zn3) 1.88 1.94 -2.72 -2.54 -2.84 -2.74 0.94", "132 (InZn2) 1.97 2.08 3.03 2.87 3.13 3.01 0.52", "133 (InZn3) 1.98 2.13 1.04 -0.98 1.14 1.03 0.94", "134 (Zn4) 1.90 2.06 -2.63 -2.58 -2.68 -2.62 0.83", "135 (InZn3) 1.93 2.11 2.28 2.21 2.38 2.27 0.54", "136 (Zn4) 1.84 2.21 2.95 2.85 3.03 2.94 0.89", "137 (InZn3) 1.88 2.22 1.24 1.21 1.30 1.25 0.91", "138 (InZn3) 1.96 2.24 3.53 3.32 3.64 3.53 0.43", "139 (Zn4) 1.88 2.02 1.37 1.28 1.43 1.37 0.45", "140 (In2Zn2) 1.95 2.44 -2.14 -2.08 -2.16 -2.12 0.39", "141 (InZn3) 1.95 2.05 -3.51 -3.35 -3.71 -3.49 0.50", "142 (InZn3) 1.94 2.12 2.16 2.06 2.23 2.14 0.40", "143 (InZn3) 1.90 2.08 -2.64 -2.44 -2.81 -2.63 0.61", "144 (Zn4) 2.01 2.11 2.75 2.55 2.85 2.72 0.72", "145 (In2Zn2) 1.95 2.49 1.90 1.80 -2.02 1.90 0.93", "146 (InZn3) 1.95 2.26 -1.77 -1.63 -1.88 -1.76 0.45", "147 (Zn4) 1.90 2.10 -1.88 -1.77 -1.92 -1.87 0.67", "148 (In2Zn2) 2.03 2.31 -2.56 -2.42 -2.73 -2.55 0.86", "149 (InZn3) 1.96 2.22 2.77 2.73 2.79 2.75 0.35"], "mean_size_of_C_Q_MHz": {"all": {"r²SCAN": 2.55, "LAK": 2.42, "HSE06": 2.65, "semicore r²SCAN": 2.54}, "the 8 with 3 metals": {"r²SCAN": 3.52, "LAK": 3.28, "HSE06": 3.69, "semicore r²SCAN": 3.51}, "the 69 with 4 metals": {"r²SCAN": 2.45, "LAK": 2.34, "HSE06": 2.55, "semicore r²SCAN": 2.44}}}, "run_times": ["r²SCAN ground state, with core levels and field gradients, in VASP (150 atoms): 516 s on 16 vCPUs (AMD EPYC).", "LAK ground state, with core levels and field gradients, in VASP (150 atoms): 394 s on 16 vCPUs (AMD EPYC).", "HSE06 ground state, with core levels and field gradients, in VASP (150 atoms): 1,756 s on 16 vCPUs (Intel Xeon).", "semicore r²SCAN ground state, with core levels and field gradients, in VASP (150 atoms): 1,459 s on 16 vCPUs (AMD EPYC)."]}